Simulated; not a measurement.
{"formula": "Cs2CdSnBr6", "space_group": "Fm-3m", "property": "spin–orbit splittings at the band edges", "method": {"name": "r²SCAN with spin–orbit coupling", "program": "dft", "known_error": "In our tests on 11 semiconductors with no atom heavier than tellurium, r²SCAN's split-off energies were typically 5% under the measured ones (in Carrier and Wei, arXiv:cond-mat/0403409), while its gaps are usually too narrow, and its spin splittings have had only one test against measurement (Sakano et al., arXiv:1205.3005)."}, "notes": ["The bands, and so the gap, were made self-consistent with spin–orbit coupling, with no atom moved.", "The crystal has an inversion, which with time reversal keeps every level twofold, so no band's spins are split.", "The remaining notes are on the crystal's structure and ground state.", "The gap of a halide in r²SCAN+rVV10 is typically 25 to 35% too narrow, by our tests."], "values": {"r²SCAN_gap_without_the_coupling_eV": 1.46, "r²SCAN_gap_with_the_coupling_eV": 1.43, "valence_top_at": "X", "conduction_bottom_at": "L", "valence_spin_splitting_meV": 0, "valence_spin_splitting_coefficient_α_eV_Å": 0, "conduction_spin_splitting_meV": 0, "conduction_spin_splitting_coefficient_α_eV_Å": 0}, "structure": {"cell": {"a": 11.272}, "sites": [["Cs", "8c", 0.25, 0.25, 0.25], ["Cd", "4a", 0, 0, 0], ["Sn", "4b", 0.5, 0.5, 0.5], ["Br", "24e", 0.2437, 0, 0]], "relaxed_in": "r²SCAN+rVV10", "starting_structure": "a calculated one from the Open Quantum Materials Database"}, "ground_state": {"method": "r²SCAN+rVV10", "program": "dft", "energy_above_hull_meV_per_atom": 11, "magnetic_order": "none"}, "notes_on_the_results": {"notes": ["Without the coupling, neither edge is a threefold level that lies clear of the other bands, so no split-off energy is given."]}, "run_times": {"this_property": ["r²SCAN single point, 2 runs (10 atoms): 8 s (3×3×3 k-mesh) and 8 s (5×5×5 k-mesh) on 4 vCPUs (Intel Xeon).", "r²SCAN single point with band energies, 3 runs (10 atoms, 3×3×3 k-mesh): from 9 s (bands at 15 k-points) to 13 s (bands at 6 k-points) on 4 vCPUs (Intel Xeon), summing to 34 s.", "r²SCAN+SOC single point with band energies (10 atoms, 3×3×3 k-mesh, with a search for the band edges over many further k-points): 7 s on 16 vCPUs (Intel Xeon).", "Together these used 5.2 vCPU-minutes."]}}